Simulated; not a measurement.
{"formula": "Sc4IrCu2Al", "space_group": "R-3m", "property": "plasma frequency and Fermi velocity", "method": {"name": "r²SCAN", "program": "The DFT code and BoltzTraP2 26.3.1", "known_error": "In our tests on 28 metals, its plasma frequencies missed the measured ones by 13% in the median and were mostly too high, most of all in the magnets Fe and FeSn, at 1.7 and 2.6 times the measured."}, "notes": ["BoltzTraP2 interpolated the bands from 144 irreducible k-points. The sums over the Fermi surface are at 300 K, without spin–orbit coupling. The plasma frequency is Drude's, unscreened. All electrons are taken to have one mean free path λ, which isn't calculated. Correlations that make electrons heavier are left out."], "values": {"plasma_frequency_eV": 3.54, "rms_fermi_velocity_1e5_m_per_s": 3.89, "resistivity_times_mean_free_path_1e-16_ohm_m2": 16.1, "lowest_plasma_frequency_eV": 3.04, "highest_plasma_frequency_eV": 3.76, "resistivity_times_mean_free_path_along_best_axis_1e-16_ohm_m2": 14.4, "resistivity_times_mean_free_path_along_worst_axis_1e-16_ohm_m2": 20.9}, "structure": {"cell": {"a": 4.619, "c": 22.794}, "sites": [["Sc", "6c", 0, 0, 0.1185], ["Sc", "6c", 0, 0, 0.3702], ["Ir", "3a", 0, 0, 0], ["Cu", "6c", 0, 0, 0.241], ["Al", "3b", 0, 0, 0.5]], "relaxed_in": "r²SCAN", "starting_structure": "a calculated one from the Alexandria database"}, "ground_state": {"method": "r²SCAN", "program": "dft", "energy_above_hull_meV_per_atom": 14, "magnetic_order": "none"}, "notes_on_the_results": {"notes": ["The plasma frequency is 3.76 eV in the ab plane and 3.04 along c, with a root mean square of 3.54. On their own k-mesh, these sums have 0.55 states per eV and atom at the Fermi level.", "The resistivity times λ is 14.4 × 10⁻¹⁶ Ω m² in the ab plane and 20.9 along c, with a harmonic mean of 16.1."]}, "run_times": {"this_property": ["r²SCAN single point with band energies, 2 runs (8 atoms, 392 k-points): 20 s (bands at 58 k-points) and 27 s (bands at 144 k-points) on 4 vCPUs (AMD EPYC).", "r²SCAN single point with band energies (8 atoms, 392 k-points, bands at 320 k-points): 13 s on 16 vCPUs (AMD EPYC).", "BoltzTraP2, band interpolation and Boltzmann transport, 2 runs (8 atoms, 4 bands): 4 s (58 irreducible k-points) and 5 s (144 irreducible k-points) on 4 vCPUs (AMD EPYC).", "Together these used 7.2 vCPU-minutes."]}}